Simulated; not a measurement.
{"formula": "Rh(NH3)3Cl3", "space_group": "P2_1/m", "property": "refractive index and optical absorption", "method": {"name": "r²SCAN+rVV10 by independent particles, moved to HSE06's gap, without excitons, local fields, phonons or spin–orbit coupling", "program": "dft", "known_error": "In our tests on three crystals of molecules or rare-gas atoms the refractive index was 6 to 9% too high, partly because their relaxed cells are denser than the measured ones."}, "notes": ["If this gap lies between the filled and the empty d levels of Rh, excitations within that shell can absorb light far below it.", "The onsets rest on HSE06's gap, which is too narrow in such crystals, and leave out excitons, which lower a real edge and so take back much of that error, or reverse it. In our two tests, that gap lay 0.3 and 0.4 eV above the measured edge of absorption.", "Coordinates of k are in the reciprocal axes of the conventional cell.", "The remaining notes are on the crystal's structure and ground state.", "In a crystal of molecules, the gap in r²SCAN+rVV10 was typically 35 to 45% narrower than by G₀W₀ in our tests."], "structure": {"cell": {"a": 5.417, "b": 9.691, "c": 6.534, "beta": 94.81}, "sites": [["Rh", "2e", 0.0174, 0.25, 0.2872], ["N", "2e", 0.1982, 0.25, 0.0241], ["N", "4f", 0.2541, 0.0988, 0.4048], ["H", "2e", 0.3869, 0.25, 0.0501], ["H", "4f", 0.1471, 0.1645, 0.9398], ["H", "4f", 0.2328, 0.0113, 0.318], ["H", "4f", 0.2207, 0.0719, 0.5514], ["H", "4f", 0.4361, 0.127, 0.4068], ["Cl", "2e", 0.8124, 0.25, 0.5964], ["Cl", "4f", 0.2498, 0.5757, 0.8568]], "relaxed_in": "r²SCAN+rVV10", "starting_structure": "a calculated one from the Materials Project"}, "values": {"refractive_index_at_long_wavelengths": 1.81, "electronic_permittivity": 3.26, "refractive_index_at_589_nm": 1.84, "refractive_index_at_589_nm_by_polarisation": {"at 24° from a": 1.82, "at 29° from c": 1.84, "along b": 1.86}, "birefringence_at_long_wavelengths": 0.033, "birefringence_at_589_nm": 0.038, "abbe_number": 33, "onset_of_direct_absorption_at_1_per_μm_eV": 4.52, "onset_above_band_gap_eV": 0.15, "onset_of_direct_absorption_at_10_per_μm_eV": 4.73, "direct_absorption_at_589_nm_per_μm": 0, "efficiency_of_an_ideal_solar_cell_0.5_μm_thick_by_direct_absorption_percent": 0.0}, "measured": ["Measured on Rh(NH3)3Cl3 (phase not stated): refractive index 1.766 (least principal value)."], "ground_state": {"method": "r²SCAN+rVV10", "program": "dft", "energy_above_hull_meV_per_atom": 0, "magnetic_order": "none"}, "notes_on_the_results": {"notes": ["Every transition is moved up by 1.44 eV, which makes the least direct gap 4.41 eV, as in HSE06. The band gap in HSE06 is 4.38 eV, and without phonons nothing is absorbed between the two.", "The transition across r²SCAN+rVV10's least direct gap, at a point near k = (0.5, 0.39, −0.5), is forbidden or nearly so: its Kane energy 2|p|²/m is under 0.01 eV. The first transition at that point whose mean Kane energy is 1 eV or more lies 2.18 eV higher.", "Some polarisation reaches 1 per μm at 4.47 eV, and at 4.58 eV all of them do, a spread of 0.11 eV. The first polarisation lies nearly perpendicular to the ab plane and the last at 11° from a, 83° apart.", "Up to 11 eV, the mean ε₂, smoothed by 0.1 eV, has peaks of 1.0 at 4.9 eV, 1.6 at 6.0 eV, 5.1 at 6.7 eV and 4.4 at 7.6 eV."]}, "run_times": {"this_property": ["HSE06 single point with band energies (32 atoms, 45 k-points, bands at 9 k-points): 19 s on 16 vCPUs (AMD EPYC).", "r²SCAN+rVV10 single point with independent-particle optics (32 atoms, 48 k-points, 24-point k-mesh for the optics, 153 bands, k·p interpolation between the k-points): 25 s on 16 vCPUs (AMD EPYC).", "r²SCAN+rVV10 single point with independent-particle optics (32 atoms, 48 k-points, 1 k-point for the optics, 57 empty bands): 13 s on 16 vCPUs (AMD EPYC).", "Together these used 15 vCPU-minutes."]}}